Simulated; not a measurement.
{"property": "core-level binding energies and their shifts (XPS)", "surface": "bare AlN(10-10)", "species": "PH3 (phosphine), adsorbed whole. Its P is bonded to 1 Al of the surface.", "structure_from": "r²SCAN+rVV10 in our DFT code relaxed it, after a search with a learned potential. It's the lowest structure found in which the adsorbate stays whole, and its reactions, which may lead lower, weren't searched for. In that functional it lies at -1.13 eV from the clean slab and the free adsorbate.", "series": ["Core levels after adsorption of the hydrides of Si, P, S and Cl on bare AlN(10-10), changing the element", "Core levels after adsorption of the hydrides of group 15 on bare AlN(10-10), changing the element", "Core levels after adsorption of PH3 on the bare nonpolar faces of hexagonal semiconductors, changing the compound", "Core levels after adsorption of PH3 on AlN(10-10), changing how the surface is ended"], "slab": "The slab was cut from the bulk crystal, with 4 bilayers and a bare, relaxed back. The lowest 2 are held. Here its cell has 48 Al, 48 N, P and 3 H in all, on 0.93 nm², which makes 1.08 of the added species per nm².", "definition": "A binding energy is the energy that takes one electron out of that atom's core shell, with the other electrons relaxed and the nuclei held, as in the main line of an X-ray photoelectron spectrum (XPS). It counts from the clean face's vacuum level, with the substrate's own lines held where they are on the clean face, as spectra are aligned in practice. A measured spectrum counts from the sample's Fermi level, and so lies several eV lower, so it's the distances between the lines here, the substrate's included, that compare with one. A shift is this line less the other, so that a positive one is a higher binding energy. Its initial-state part is the change in the depth of the shell's Kohn–Sham level without a hole, and its final-state part is the rest, which is negative where the hole is better screened. Satellites, multiplets and vibrations are left out.", "method": "Plane-wave PAW DFT in VASP 6.6.1, in r²SCAN, HSE06 and PBEsol, all on that one structure, with a cutoff of 450 eV, real-space projectors, Gaussian smearing of 0.05 eV, the Γ point, and the Coulomb kernel cut off across the vacuum. The PAW files are Al_GW, N_GW, P_GW and H. Each energy is the difference of two self-consistent total energies, with and without the hole (ΔSCF). The hole is spherical and has no spin, and the rest of the core is frozen. The runs have no spin. The electron leaves the slab. Our own classical correction turns the thin slab, with a hole in every cell, into a thick solid with one hole. It treats the hole as a charge in a layered dielectric (after Komsa and Pasquarello, Phys. Rev. Lett. 110, 095505, 2013), whose permittivity is the slab's own answer to a field in r²SCAN. With a hole the bands' fillings are held, with few or no empty bands, so VASP's warnings of too few bands and of their order are expected. The energy is minimised until a step gains under 3 meV, or for at most 16 steps (twice, if those still gain over 30), in PBEsol from the ground state's orbitals, and then in each other functional from the last one's. That aims at the state which grows out of the ground state, though where the hole pulls an empty level down, electrons can drift into it. Charges are Bader's, from critic2, and count the hole's own. They're only a rough guide to a shift, since a hole makes its atom's basin swell, and the border between two atoms of one element moves easily. So a species' gain of Bader electrons overstates what the hole draws from the slab, most of all where its atom is bonded to the surface. A bond here is a distance within about 0.4 Å of the sum of two covalent radii.", "scale": "The calculation gives only differences, so each functional is made to match one measured line of each element, which no shift depends on: P 2p3/2 at 137.04 eV in PH3 gas (our estimate from the 136.87 eV of Perry et al., 1974, on a later calibration); Al 2p3/2 at 72.7 eV from the Fermi level in aluminium (as given by Preobrajenski et al., 2021), with HSE06 made to match r²SCAN on AlCl3 gas instead; N 1s at 405.52 eV in NH3 gas (as given by Jana and Herbert, 2023). ", "known_errors": "Our lab check was on OH, water and small molecules on oxides, half of them on TiO₂. r²SCAN missed 14 measured shifts between two lines of one element in one sample by 0.30 eV on average, or 11% of their mean size (HSE06 by 0.31 eV and PBEsol by 0.29 eV), and by 1.1 at most, and had the right sign in 14 of the 14 of 0.2 eV or more. It missed 4 distances between lines of unlike elements by 0.34 eV on average, or 0.16% (HSE06 by 0.26 eV and PBEsol by 0.53 eV), and by 0.5 at most. That met our own marks. It had no case like this one, with such a species on this sort of substrate, so these values' errors may be larger. The scale of Al is set in a metallic crystal, and carries over to other materials less well. On such scales r²SCAN's binding energies of gases were off from measurements by -0.1 to +0.1 eV for Sn, -1.2 to -0.3 eV for Ti, -1.1 to -0.3 eV for Cr, +0.3 to +0.4 eV for Fe and +0.2 to +0.9 eV for Co (at most 0.3%), and no other element was tested. A distance between such a line and another element's has that error too, and shifts between like compounds should be surer. On the molecules by which we chose the PAW files, r²SCAN's shifts differed on average from those of all-electron PySCF, whose whole core relaxes, by 0.25 eV for P (7%; 6 molecules; 0.10 eV in the final-state part alone), 0.15 eV for Al (6%; 6 molecules; 0.09 eV in the final-state part alone) and 0.04 eV for N (1%; 8 molecules; 0.02 eV in the final-state part alone). In tests on a few insulators and semiconductors, a line moved by 0.03 eV on average and 0.16 at most with the holes twice as far apart, at the same coverage (21 holes, in PBEsol); by 0.03 eV on average and 0.10 at most with a thicker slab (9 holes, in PBEsol); by 0.01 eV on average and 0.08 at most with a finer k-mesh (15 holes, in PBEsol); by 0.03 eV on average and 0.13 at most with a cutoff of 600 eV and exact projectors (9 holes, in r²SCAN). Between our thin slabs of one compound, the distance of the substrate's own lines from each other varies by up to about 0.4 eV (0.7 in SrTiO₃). No shift of a surface species from a free molecule was checked against measurements, and such a one also has the error of the face's vacuum level. The lines are for this coverage, and include the field of the species in the other cells. In three PBEsol tests outside metals, a quarter of the coverage moved a line by 0.14 to 0.37 eV, or 14 to 27% of the species' change to the vacuum level. A line also depends on its structure: bonds 0.02 Å shorter moved one molecule's Hf 4f by 0.22 eV.", "substrate": {"about": "Its own lines are of a hole on one atom near the clean slab's middle, which is only 4 Å under its outermost atoms, moved by their initial-state shifts to the mean of that element's atoms there.", "binding_energy_eV": {"Al 2p3/2": {"r²SCAN": 77.53, "HSE06": 77.4, "PBEsol": 77.48}, "N 1s": {"r²SCAN": 401.11, "HSE06": 401.12, "PBEsol": 401.35}}, "electronic_permittivity_in_the_slab's_middle_in_r²SCAN": 4.4, "change_of_the_vacuum_level_from_the_clean_face's_in_r²SCAN_eV": -0.72}, "lines": [{"line": "P 2p3/2", "atom": "P1", "which_is": "P in PH3, bonded to 3 H, and to Al of the surface", "atoms_like_it_with_itself": 1, "bond_lengths_ang": {"H": [1.4, 1.4, 1.42], "surface Al": [2.51]}, "height_over_the_clean_face's_outermost_heavy_atom_ang": 2.1, "binding_energy_eV": {"r²SCAN": 136.73, "HSE06": 136.78, "PBEsol": 136.61}, "shifts": [{"from": "free PH3's P bonded to 3 H", "eV": {"r²SCAN": -0.31, "HSE06": -0.26, "PBEsol": -0.43}, "initial-state_part_in_r²SCAN_eV": 1.57, "final-state_part_in_r²SCAN_eV": -1.88}], "in_r²SCAN": {"bader_charge_without_and_with_the_hole_e": [1.34, 0.13], "species'_gain_of_bader_electrons_with_the_hole": 0.27, "correction_for_the_hole's_images_already_included_eV": 3.69}}, {"line": "Al 2p3/2", "atom": "Al2", "which_is": "surface Al bonded to 3 N, and to P of the species", "atoms_like_it_with_itself": 1, "bond_lengths_ang": {"N": [1.79, 1.88, 1.88], "species P": [2.51]}, "height_over_the_clean_face's_outermost_heavy_atom_ang": 0.0, "binding_energy_eV": {"r²SCAN": 77.93, "HSE06": 77.85, "PBEsol": 77.87}, "shifts": [{"from": "the substrate's own line", "eV": {"r²SCAN": 0.39, "HSE06": 0.45, "PBEsol": 0.39}, "initial-state_part_in_r²SCAN_eV": 0.32, "final-state_part_in_r²SCAN_eV": 0.07}], "in_r²SCAN": {"bader_charge_without_and_with_the_hole_e": [2.36, 2.52], "correction_for_the_hole's_images_already_included_eV": 3.32}}], "agreement_of_the_functionals": {"shifts_whose_sign_they_agree_on": 2, "shifts_whose_sign_they_disagree_on": 0, "their_mean_span": "0.12 eV, or 33% of the shifts' mean size"}, "clean_face's_top_atoms'_binding_energies_in_r²SCAN_eV": ["Al bonded to 3 N, 0.2 Å deep: 78.31", "Al bonded to 4 N, 0.8 Å deep: 77.14"], "structure": {"about": "In Å, with z along the outward normal. The atoms with lines are numbered, and the rest of the species and the slab's nearest atoms follow.", "cell_ang": [[10.556, 0.0, 0.0], [-4.685, 8.773, 0.0], [0.0, 0.0, 23.0]], "atoms": ["P1 0.00 0.00 0.00", "Al2 -0.58 1.08 -2.19", "H -0.37 0.69 1.19", "H -0.57 -1.26 0.27", "H 1.36 -0.23 0.28", "N -1.42 2.66 -2.14", "N -1.61 -0.26 -2.99", "N 1.12 1.19 -2.99", "N 0.92 -1.73 -2.13", "Al -3.05 2.44 -2.91", "Al -0.33 3.89 -2.91", "Al -1.90 0.29 -4.81", "Al 0.82 1.74 -4.81", "Al 2.14 2.58 -2.37", "Al -3.33 -0.34 -2.37", "Al -0.73 -1.94 -2.93", "Al 2.02 -0.47 -2.93", "N 3.65 -0.27 -2.13", "N -1.81 -3.19 -2.13", "N -2.80 1.95 -4.79", "N -0.06 3.41 -4.79", "N -0.26 0.48 -5.69", "N 1.32 4.12 -2.14", "N -4.16 1.20 -2.14"]}, "run_times": ["the ground state of a slab in VASP, in PBEsol and then r²SCAN and then HSE06, with its answer to a field (100 atoms): 647 s on 16 vCPUs (AMD EPYC).", "a core hole of a slab in VASP, in PBEsol and then r²SCAN and then HSE06, 2 runs (100 atoms): 363 to 461 s each on 16 vCPUs (AMD EPYC)."]}